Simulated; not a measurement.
{"material": "amorphous As₂₈Ge₂₁S₃₀Te₂₁", "family": "infrared chalcogenide glasses", "design": {"base": "As", "second": "Te", "second_percent": 21, "third": "S", "third_percent": 30, "fourth": "Ge", "fourth_percent": 21}, "nominal_atomic_percent": {"As": 28.0, "Ge": 21.0, "S": 30.0, "Te": 21.0}, "method": "One cell of this glass, which learned potentials quenched from the melt and DFT then relaxed. One cell's values scatter about the glass's. The melts were cooled under a load, which was chosen to bring six trial glasses near their measured densities. So fast a quench leaves more disorder than a real glass has, and the composition may really crystallise or unmix. VASP then calculated the cells in r²SCAN+rVV10 at one k-point, without spin. A cell counts as relaxed if no force is over 0.15 eV/Å. A learned potential proposes how the ions follow a strain or a field, and directions in which it slides are pinned. That can leave one cell's modulus a fifth too high. The moduli are Voigt's averages, an upper bound. Neighbours are counted within 0.4 Å of the sum of their covalent radii but not across four-membered rings, and their means are over the atoms. The mean bond length averages each kind of bond's median. The formation energy is from the elements' crystals and molecules, whose runs had their own cutoff and k-meshes, with no correction. The electrons' responses are plain r²SCAN's. The spectrum is of independent electrons on a finer mesh, with the empty bands raised by HSE06's shift. Tauc's line is fitted where α is 100,000 to 400,000 per cm. The index is at 1550 nm, from that spectrum alone. The index leaves out the defects' absorption, below the Tauc gap or under 0.25 eV in r²SCAN. A nearly gapless cell's index can be a fifth from the others'.", "check_against_measurements": {"summary": "Against measurements on chalcogenide films and glasses, this method's mean error, and its root-mean-square error in a change, were: density 3% low and 4% (32 cases, and 1 with no value); Young's modulus 14% low and 20% (32 cases); index 7% high and 11% (18 cases); dielectric constant κ 4% high and 24% (8 cases, and 2 with no value); Tauc gap 22% low and 29% (27 cases). Over amorphous materials of all sorts, they were 1% high and 2% for 50 bond lengths, and 1% high and 13% for 53 coordination numbers. Between like materials the Tauc gap did no better than predicting no change. There were too few cases to judge dielectric constant κ. No formation energy or thermal conductivity was compared.", "properties": {"density": {"bar": "met", "least_change_taken_as_resolved": "10%"}, "Young's modulus": {"bar": "missed, with an error in a change of 20%, against a bar of 13% and 44% for predicting no change", "least_change_taken_as_resolved": "22%"}, "refractive index": {"bar": "missed, with an error in a change of 11%, against a bar of 3.5% and 22% for predicting no change", "least_change_taken_as_resolved": "13%"}, "mean bond length": {"bar": "missed, with an error in a change of 2.7% among films, against a bar of 2% and 22% for predicting no change", "least_change_taken_as_resolved": "4%"}, "mean coordination number": {"bar": "missed, with an error in a change of 13% (15% among films), against a bar of 10% and 69% for predicting no change", "least_change_taken_as_resolved": "17%"}}, "failed": {"Tauc gap, between like materials": "an error in a change of 29%, against a bar of 9% and 24% for predicting no change"}}, "atoms_in_the_cell": {"As": 28, "Ge": 21, "S": 30, "Te": 21}, "density_g_per_cm3": 4.135, "youngs_modulus_gpa": 21.283, "mean_coordination": 2.7, "mean_bond_length_angstrom": 2.429, "formation_energy_ev_per_atom": -0.063, "bulk_modulus_gpa": 14.339, "shear_modulus_gpa": 8.495, "failures": [], "structure_from_the_learned_potential": {"cubic_cell_side_angstrom": 14.288, "positions_angstrom": {"As": [[1.255, 10.132, 10.389], [10.263, 5.118, 6.436], [4.29, 4.04, 2.66], [3.824, 8.563, 7.659], [9.745, 12.297, 8.669], [11.056, 3.958, 13.956], [9.649, 7.491, 6.276], [9.322, 5.698, 0.075], [1.491, 13.614, 12.603], [13.997, 8.785, 7.361], [8.629, 5.051, 12.073], [2.612, 4.458, 13.951], [7.348, 5.667, 8.525], [3.833, 2.597, 0.696], [10.804, 5.161, 3.998], [12.602, 5.586, 7.097], [1.895, 1.201, 1.503], [3.62, 6.056, 1.274], [10.027, 12.249, 5.067], [7.413, 7.973, 9.456], [13.67, 12.337, 5.721], [12.29, 10.434, 6.591], [2.069, 11.439, 0.86], [13.34, 9.02, 9.736], [12.14, 11.709, 8.711], [10.176, 13.971, 6.839], [10.277, 7.703, 13.329], [12.596, 13.784, 7.428]], "Ge": [[2.758, 6.455, 10.836], [2.903, 1.722, 5.392], [14.151, 6.745, 10.305], [12.446, 2.793, 9.582], [3.743, 10.485, 3.963], [7.578, 2.692, 1.131], [5.205, 10.614, 7.288], [7.158, 10.317, 3.967], [8.602, 13.423, 3.364], [12.696, 9.642, 0.62], [10.073, 2.609, 1.456], [0.908, 2.805, 11.879], [4.916, 3.377, 7.655], [8.712, 13.575, 0.804], [11.48, 11.472, 12.648], [6.373, 1.242, 5.378], [7.843, 11.119, 11.611], [1.457, 8.528, 2.383], [9.106, 9.478, 0.417], [9.932, 13.819, 10.639], [4.509, 0.029, 8.065]], "S": [[1.524, 5.922, 9.024], [1.604, 6.303, 2.36], [7.402, 10.586, 13.934], [6.689, 3.225, 6.339], [10.105, 10.327, 11.409], [13.869, 1.414, 10.554], [13.511, 10.492, 13.003], [2.712, 9.268, 0.719], [10.519, 0.659, 0.523], [6.623, 12.328, 3.253], [6.401, 13.965, 6.927], [2.597, 1.179, 12.036], [4.764, 1.875, 9.296], [6.555, 4.214, 2.459], [3.116, 3.711, 6.397], [6.795, 0.617, 0.996], [11.996, 7.57, 0.63], [11.784, 13.527, 11.972], [1.086, 7.068, 12.196], [5.105, 5.324, 8.717], [8.16, 13.438, 11.93], [4.584, 1.095, 4.052], [8.231, 1.211, 4.249], [3.31, 12.187, 2.597], [2.034, 9.138, 4.459], [4.075, 11.763, 5.72], [5.376, 9.052, 3.483], [10.872, 11.102, 0.627], [13.855, 9.803, 2.498], [2.54, 0.183, 6.983]], "Te": [[11.329, 2.619, 3.73], [4.253, 4.665, 11.936], [0.9, 2.101, 3.81], [3.602, 12.173, 13.16], [12.14, 5.139, 10.717], [7.142, 6.73, 6.144], [7.186, 3.019, 12.848], [4.345, 8.494, 10.191], [0.683, 12.703, 10.206], [10.035, 8.009, 8.829], [13.259, 3.041, 7.108], [4.681, 12.115, 9.423], [1.784, 10.408, 7.829], [12.164, 12.975, 3.717], [13.154, 6.158, 4.603], [9.946, 2.053, 9.9], [9.155, 8.923, 2.988], [7.724, 10.53, 6.518], [7.332, 7.354, 12.027], [13.369, 4.631, 0.72], [14.033, 1.966, 0.121]]}}, "structure_relaxed_by_dft": {"cubic_cell_side_angstrom": 14.288, "positions_angstrom": {"As": [[1.292, 10.221, 10.43], [10.257, 5.216, 6.324], [4.342, 4.024, 2.681], [3.778, 8.589, 7.658], [9.791, 12.381, 8.641], [11.089, 3.909, 13.939], [9.532, 7.574, 6.215], [9.356, 5.653, 0.005], [1.521, 13.65, 12.654], [14.044, 8.804, 7.406], [8.59, 5.015, 12.028], [2.681, 4.457, 13.977], [7.318, 5.679, 8.518], [3.869, 2.548, 0.719], [10.944, 5.268, 3.925], [12.546, 5.754, 7.124], [1.895, 1.217, 1.553], [3.702, 6.049, 1.279], [10.077, 12.262, 5.061], [7.404, 7.989, 9.452], [13.676, 12.221, 5.667], [12.252, 10.365, 6.608], [2.006, 11.401, 0.859], [13.401, 9.059, 9.793], [12.165, 11.723, 8.7], [10.264, 14.046, 6.797], [10.292, 7.694, 13.265], [12.688, 13.773, 7.354]], "Ge": [[2.758, 6.392, 10.848], [2.881, 1.713, 5.366], [14.172, 6.785, 10.373], [12.446, 2.882, 9.659], [3.704, 10.43, 3.974], [7.618, 2.63, 1.143], [5.213, 10.613, 7.264], [7.152, 10.305, 3.937], [8.635, 13.379, 3.309], [12.672, 9.618, 0.641], [10.114, 2.572, 1.484], [0.943, 2.838, 11.895], [4.88, 3.368, 7.638], [8.764, 13.483, 0.756], [11.48, 11.466, 12.658], [6.364, 1.226, 5.341], [7.861, 11.14, 11.565], [1.44, 8.477, 2.405], [9.08, 9.438, 0.379], [9.971, 13.847, 10.634], [4.45, 0.032, 8.014]], "S": [[1.482, 5.867, 9.062], [1.665, 6.255, 2.349], [7.368, 10.537, 13.901], [6.652, 3.215, 6.315], [10.126, 10.37, 11.346], [13.83, 1.456, 10.633], [13.498, 10.449, 13.014], [2.711, 9.252, 0.755], [10.599, 0.591, 0.655], [6.617, 12.29, 3.189], [6.36, 13.957, 6.91], [2.633, 1.2, 12.065], [4.673, 1.862, 9.275], [6.604, 4.175, 2.464], [3.075, 3.696, 6.383], [6.833, 0.552, 0.949], [11.945, 7.549, 0.665], [11.763, 13.543, 12.054], [1.131, 7.037, 12.255], [5.069, 5.313, 8.714], [8.109, 13.498, 11.804], [4.559, 1.071, 4.017], [8.213, 1.17, 4.208], [3.103, 12.157, 2.694], [2.029, 9.055, 4.507], [4.075, 11.75, 5.697], [5.362, 9.032, 3.463], [10.843, 11.086, 0.608], [13.857, 9.776, 2.523], [2.48, 0.146, 6.925]], "Te": [[11.308, 2.705, 3.784], [4.321, 4.649, 11.947], [0.883, 2.172, 3.798], [3.588, 12.154, 13.203], [12.126, 5.225, 10.829], [7.056, 6.753, 6.142], [7.156, 2.977, 12.846], [4.3, 8.457, 10.185], [0.69, 12.771, 10.253], [9.974, 7.975, 8.788], [13.273, 3.223, 7.212], [4.582, 12.118, 9.385], [1.798, 10.501, 7.864], [12.196, 12.971, 3.68], [13.335, 6.102, 4.633], [9.962, 2.104, 9.977], [9.125, 8.853, 2.959], [7.728, 10.558, 6.514], [7.351, 7.362, 12.02], [13.359, 4.687, 0.716], [14.068, 2.007, 0.154]]}}, "run_times": ["melt and quench on a learned NEP in LAMMPS, and an anneal on PET-MAD-S 1.6, 6 runs (100 atoms): 1,400 to 1,686 s each on 4 vCPUs (AMD EPYC).", "r²SCAN+rVV10 relaxation in VASP, 6 runs (100 atoms): 426 to 1,260 s each on 16 vCPUs (AMD EPYC, Intel Xeon).", "r²SCAN response to a field in VASP, 3 runs (100 atoms): 1,641 to 4,831 s each on 16 vCPUs (AMD EPYC).", "r²SCAN+rVV10 force constants in VASP, 3 runs (100 atoms): 447 to 631 s each on 16 vCPUs (AMD EPYC, Intel Xeon).", "r²SCAN+rVV10 elastic constants in VASP, 6 runs (100 atoms): 766 to 1,304 s each on 16 vCPUs (AMD EPYC).", "HSE06 levels in VASP, 4 runs (100 atoms): 209 to 216 s each on 16 vCPUs (AMD EPYC).", "r²SCAN optical spectrum in VASP, 4 runs (100 atoms): 607 to 945 s each on 16 vCPUs (AMD EPYC).", "r²SCAN response to a field in VASP, with no result: 58 s on 16 vCPUs (Intel Xeon)."]}